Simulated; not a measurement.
{"formula": "ScMnFeSi2", "space_group": "I-4m2", "property": "relaxed structure and formation energy", "method": {"name": "r²SCAN", "program": "dft", "known_error": "On magnetic metals in our tests, it missed measured formation enthalpies by 0.08 eV per atom and volumes by 2% on average. Its competing phases and elements may have used any of our builds. Put on one zero, their energies agreed within 0.13 meV per atom in nine of ten, but about one magnetic run in fifty ended in another state."}, "notes": ["A learned potential took the relaxation's first steps, and DFT finished it. No distortion of lower symmetry was looked for, except any that an order of spins or orbitals brings, so the crystal may be unstable against one.", "The hull is built from a list of measured and predicted phases of these elements, in the same method. Most of those were relaxed by a learned potential and then loosely by DFT, which in a few left the potential's cell as it was.", "In our tests the cohesive energies of 22 transition metals missed by 0.4 eV per atom on average, and a compound carries its elements' errors in proportion.", "The states at the Fermi level are averaged over about 0.1 eV.", "Our list of phases has no other structure of this formula, so none was compared.", "r²SCAN puts the magnetic metals Cr, Fe and Co too low in energy beside many of their compounds, so one that has been made can seem unstable, most of all where that element is among its competing phases. In our tests, the formation energies of CoSb, Co₂P, Zr₂Co, HfCo₂, FeGe, FeSi and Cr₃Si lay about 0.1 to 0.2 eV per atom above measured ones, but those of Pt's alloys with Cr or Fe (CrPt₃, FePt, FePt₃ and Fe₃Pt) lay about as far below.", "r²SCAN can give a metal moments that are too large, or that the real one lacks, and can choose the wrong order."], "values": {"formation_energy_eV_per_atom": -0.571, "energy_above_hull_meV_per_atom": 3, "cohesive_energy_eV_per_atom": 4.82, "band_gap_eV": 0.0, "states_at_fermi_level_per_eV_per_atom": 0.41, "unenhanced_sommerfeld_coefficient_mJ_per_K2_per_mol_of_atoms": 0.96, "density_g_per_cm3": 4.91, "volume_Å3_per_atom": 14.34, "magnetic_order": "ferromagnetic", "kind_of_order_is_decided_in_this_method": true, "net_moment_μB_per_formula_unit": 4.19, "dimensions_of_bonding": 3, "is_polar": false, "nearest_neighbours_Å": {"Si–Si": 2.32, "Fe–Si": 2.35, "Mn–Si": 2.35, "Sc–Si": 2.87}, "neighbours": {"Sc": "8 Si at 2.87 Å, 4 Mn at 3.20 Å and 4 Fe at 3.20 Å", "Mn": "4 Si at 2.35 Å, 4 Fe at 2.62 Å and 4 Sc at 3.20 Å [distorted cuboctahedron]", "Fe": "4 Si at 2.35 Å, 4 Mn at 2.62 Å and 4 Sc at 3.20 Å [distorted cuboctahedron]", "Si": "1 Si at 2.32 Å, 2 Mn at 2.35 Å, 2 Fe at 2.35 Å and 4 Sc at 2.87 Å"}, "shortest_distances_of_other_pairs_Å": {"Sc–Sc": 3.71, "Mn–Mn": 3.71, "Fe–Fe": 3.71}, "lowest_mixture_of_other_formulas": [{"formula": "ScFe2Si2", "space_group": "Pbcm", "share_of_atoms": 0.5, "formation_energy_eV_per_atom": -0.567, "structure_is_from": "the Materials Project"}, {"formula": "ScMn2Si2", "space_group": "I4/mmm", "share_of_atoms": 0.5, "formation_energy_eV_per_atom": -0.58, "structure_is_by_analogy": true}], "energy_above_that_mixture_meV_per_atom": 3}, "structure": {"cell": {"a": 3.71, "c": 10.416}, "sites": [["Sc", "2a", 0, 0, 0], ["Mn", "2c", 0, 0.5, 0.25], ["Fe", "2d", 0, 0.5, 0.75], ["Si", "4e", 0, 0, 0.3889]], "relaxed_in": "r²SCAN", "before_relaxation": {"source": "a calculated one from the Alexandria database", "space_group": "I-4m2", "cell": {"a": 3.763, "c": 10.108}, "sites": [["Sc", "2a", 0, 0, 0], ["Mn", "2c", 0, 0.5, 0.25], ["Fe", "2d", 0, 0.5, 0.75], ["Si", "4e", 0, 0, 0.3834]]}}, "notes_on_the_results": {"notes": ["The formation energy is relative to hcp Sc (ferromagnetic in r²SCAN, unlike the real metal; the moments lower that metal by about 40 meV per Sc atom), antiferromagnetic δ-Mn (lower in r²SCAN than its usual form), ferromagnetic bcc Fe and diamond Si."]}, "run_times": {"relaxation_and_ground_state": ["The learned potential PET-OMat, first guess at the structure, which DFT may not use (5 atoms): 14 s on 4 vCPUs (AMD EPYC).", "r²SCAN single point, 14 runs: from 8 s (5 atoms, 147 k-points, spin-polarised) to 33 s (10 atoms, 288 k-points, spin-polarised, light settings) on 4 vCPUs (AMD EPYC), summing to 4.6 min.", "r²SCAN single point, 8 runs (spin-polarised): from 13 s (10 atoms, 400 k-points, light settings) to 34 s (20 atoms, 392 k-points) on 16 vCPUs (AMD EPYC), summing to 2.7 min.", "r²SCAN relaxation, 3 runs (5 atoms, 512 k-points): from 5 s (2 steps) to 26 s (spin-polarised, 6 steps) on 4 vCPUs (AMD EPYC), summing to 49 s.", "r²SCAN relaxation, 3 runs (spin-polarised): from 16 s (10 atoms, 256 k-points, 6 steps) to 28 s (20 atoms, 128 k-points, 6 steps) on 16 vCPUs (AMD EPYC), summing to 68 s.", "r²SCAN single point with band energies (5 atoms, 1,568 k-points, bands at 284 k-points, spin-polarised): 17 s on 16 vCPUs (AMD EPYC).", "Together these used 89 vCPU-minutes."]}}